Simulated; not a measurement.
{"formula": "LiCdInBr4", "space_group": "P2_1/m", "property": "relaxed structure and formation energy", "method": {"name": "r²SCAN+rVV10", "program": "dft"}, "notes": ["The hull is built from a list of measured and predicted phases of these elements, in the same method. Most of those were relaxed by a learned potential and then loosely by DFT, which in a few left the potential's cell as it was.", "A label such as Br1 counts that element's sites, in the structure's order.", "The formation energy is relative to bcc Li, hcp Cd, fcc In and solid Br₂.", "Our list of phases has no other structure of this formula, so none was compared.", "The gap of a halide in r²SCAN+rVV10 is typically 25 to 35% too narrow, by our tests."], "caution": "Some of these results are doubtful; see the notes after them.", "structure": {"cell": {"a": 6.576, "b": 7.337, "c": 8.51, "beta": 100.07}, "sites": [["Li", "2e", 0.1687, 0.25, 0.3171], ["Cd", "2e", 0.6903, 0.25, 0.386], ["In", "2e", 0.3127, 0.25, 0.9331], ["Br", "2e", 0.0427, 0.25, 0.577], ["Br", "2e", 0.8535, 0.25, 0.1091], ["Br", "4f", 0.4146, -0.0062, 0.2829]], "relaxed_in": "r²SCAN+rVV10", "before_relaxation": {"source": "a calculated one from the Alexandria database", "space_group": "P2_1/m", "cell": {"a": 6.829, "b": 8.037, "c": 8.71, "beta": 100.99}, "sites": [["Li", "2e", 0.202, 0.25, 0.322], ["Cd", "2e", 0.7147, 0.25, 0.3353], ["In", "2e", 0.3016, 0.25, 0.9244], ["Br", "2e", 0.0291, 0.25, 0.5581], ["Br", "2e", 0.9056, 0.25, 0.0923], ["Br", "4f", 0.4414, 0.0122, 0.2674]]}}, "values": {"formation_energy_eV_per_atom": -1.079, "energy_above_hull_meV_per_atom": 79, "cohesive_energy_eV_per_atom": 2.73, "band_gap_eV": 2.87, "gap_is_direct": false, "least_direct_gap_eV": 3.06, "density_g_per_cm3": 4.55, "volume_Å3_per_atom": 28.87, "magnetic_order": "none", "dimensions_of_bonding": 3, "is_polar": false, "nearest_neighbours_Å": {"Li–Br": 2.48, "Cd–Br": 2.59, "In–Br": 3.23}, "neighbours": {"Li": "4 Br (1 at 2.48, 1 at 2.49 and 2 at 2.53 Å), 2 Cd at 3.30 and 3.38 Å and 1 In at 3.56 Å [LiBr₄ tetrahedron, angles 96 to 115°]", "Cd": "6 Br (4 at 2.59 to 2.75 and 2 at 3.51 Å) and 2 Li at 3.30 and 3.38 Å [distorted CdBr₆ trigonal prism; 2 more Br at 4.06 Å]", "In": "9 Br at 3.23 to 3.83 Å and 1 Li at 3.56 Å", "Br1": "1 Li at 2.49 Å, 1 Cd at 2.59 Å and 1 In at 3.23 Å", "Br2": "1 Li at 2.48 Å, 1 Cd at 2.75 Å and 4 In (1 at 3.60, 1 at 3.61 and 2 at 3.83 Å)", "Br3": "1 Li at 2.53 Å, 2 Cd at 2.65 and 3.51 Å and 2 In at 3.31 and 3.49 Å"}, "lowest_mixture_of_other_formulas": [{"formula": "CdInBr3", "space_group": "Pnma", "share_of_atoms": 0.714, "formation_energy_eV_per_atom": -0.927, "structure_is_from": "the Materials Project"}, {"formula": "LiBr", "space_group": "Fm-3m", "share_of_atoms": 0.286, "formation_energy_eV_per_atom": -1.736, "structure_is_from": "the Materials Project"}], "energy_above_that_mixture_meV_per_atom": 79}, "notes_on_the_results": {"notes": ["DFT reaches this structure both by itself and after a learned potential has taken the relaxation's first steps. No distortion of lower symmetry was looked for, except any that an order of spins or orbitals brings, so the crystal may be unstable against one.", "The crystal's relaxation moved far from the starting structure.", "Through its 4 Br, Li shares a face with 1 In, edges with 2 Cd, and corners with 2 Cd and 6 In. Through its 6 Br, Cd shares a face with 1 In, edges with 2 Li, 2 Cd and 3 In, and corners with 2 Li and 4 In. Through its 9 Br, In shares faces with 1 Li, 1 Cd and 2 In, edges with 3 Cd and 2 In, and corners with 6 Li, 4 Cd and 4 In.", "No moments survive from a start with parallel spins.", "The band gap is indirect, from a point near k = (0.5, 0.2, −0.5) to a point near k = (0.04, 0, −0.35). The least direct gap lies at a point near k = (0.09, 0.01, −0.43). Here k is in the reciprocal axes of the conventional cell."], "on_the_method": {"known_error": "On compounds with a large volume per atom in our tests, it missed measured formation enthalpies by 0.06 eV per atom and volumes by 1.7% on average. Its competing phases and elements may have used any of our builds. Put on one zero, their energies agreed within 0.13 meV per atom in nine of ten, but about one magnetic run in fifty ended in another state."}}, "run_times": {"relaxation_and_ground_state": ["The learned potential PET-MAD, first guess at the structure, which DFT may not use (14 atoms): 15 s on 4 vCPUs (AMD EPYC).", "r²SCAN+rVV10 single point, 2 runs (14 atoms, 24 k-points, spin-polarised): 17 to 18 s each on 4 vCPUs (Intel Xeon).", "r²SCAN+rVV10 relaxation, 4 runs (14 atoms): from 9 s (18 k-points, 4 steps) to 37 s (24 k-points, 12 steps) on 16 vCPUs (Intel Xeon), summing to 76 s.", "r²SCAN+rVV10 single point with band energies, 3 runs (14 atoms, 24 k-points): from 7 s (bands at 54 k-points) to 10 s (bands at 85 k-points) on 16 vCPUs (Intel Xeon), summing to 25 s.", "r²SCAN+rVV10 single point with band energies, 2 runs (14 atoms, 24 k-points, bands at 17 k-points): 15 to 16 s each on 4 vCPUs (Intel Xeon).", "Together these used 32 vCPU-minutes."]}}